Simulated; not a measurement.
{"formula": "Sr5Ag2O8", "space_group": "I4/mmm", "property": "infrared spectrum", "method": {"name": "r²SCAN, from the harmonic vibrations at Γ and the Born charges", "program": "dft", "known_error": "In our tests of r²SCAN on 200 measured infrared and Raman lines of 41 crystals, half of the frequencies were within 1.6% and nine in ten within 7%, soft ones worst, but no intensity was compared with a measurement."}, "notes": ["Only a few kinds of bond are examined in naming a mode's motion, so it may also stretch others.", "The lines are at their harmonic, transverse frequencies. Stability away from Γ wasn't calculated. Intensities are areas, averaged over directions and for a mole of the formula as it's written. A relative one has the largest as 100, and is null where symmetry forbids the line. Brackets give the direction of the field that is absorbed. Only the main shares of the kinetic energy are given.", "The remaining notes are on the crystal's structure and ground state.", "In our tests on oxides and fluorides of Cu or Ag that is beyond divalent, the gap in r²SCAN was typically 45 to 65% narrower than HSE06's, which may itself be too wide."], "structure": {"cell": {"a": 8.317, "c": 6.498}, "sites": [["Ag", "4d", 0, 0.5, 0.25], ["Sr", "2a", 0, 0, 0], ["Sr", "8h", 0.2772, 0.2772, 0], ["O", "16n", 0, 0.2573, 0.238]], "relaxed_in": "r²SCAN", "starting_structure": "a calculated one, made by putting other elements into a structure from the Materials Project or the Crystallography Open Database and relaxing it with the learned potential PET-OMat"}, "values": {"infrared_active_lines": 10, "strongest_line_cm-1": 527, "its_intensity_km_per_mol": 2904, "total_intensity_km_per_mol": 7475, "highest_polar_longitudinal_frequency_cm-1": 600, "lines": [{"frequency_cm-1": 79, "symmetry": "B1u", "relative_intensity": null, "raman_active": false, "kinetic_energy": "Sr 94%"}, {"frequency_cm-1": 82, "symmetry": "A2g", "relative_intensity": null, "raman_active": false, "kinetic_energy": "Sr 88%"}, {"frequency_cm-1": 96, "symmetry": "A2u (∥ c)", "relative_intensity": 1, "raman_active": false, "kinetic_energy": "Sr 96%"}, {"frequency_cm-1": 102, "symmetry": "Eu (⊥ c)", "relative_intensity": 6, "raman_active": false, "kinetic_energy": "Sr 85%"}, {"frequency_cm-1": 105, "symmetry": "B1g", "relative_intensity": null, "raman_active": true, "kinetic_energy": "Ag 59%, Sr 37%"}, {"frequency_cm-1": 107, "symmetry": "B2g", "relative_intensity": null, "raman_active": true, "kinetic_energy": "Sr 99%"}, {"frequency_cm-1": 133, "symmetry": "A2u (∥ c)", "relative_intensity": 9, "raman_active": false, "kinetic_energy": "Ag 57%, Sr 42%"}, {"frequency_cm-1": 141, "symmetry": "Eg", "relative_intensity": null, "raman_active": true, "kinetic_energy": "Ag 58%, O 23%, Sr 19%", "motion": "shifts AgO₄ groups"}, {"frequency_cm-1": 153, "symmetry": "A1g", "relative_intensity": null, "raman_active": true, "kinetic_energy": "Sr 100%"}, {"frequency_cm-1": 164, "symmetry": "B1g", "relative_intensity": null, "raman_active": true, "kinetic_energy": "Sr 62%, Ag 36%"}, {"frequency_cm-1": 167, "symmetry": "Eu (⊥ c)", "relative_intensity": 7, "raman_active": false, "kinetic_energy": "Sr 78%, Ag 18%"}, {"frequency_cm-1": 180, "symmetry": "Eg", "relative_intensity": null, "raman_active": true, "kinetic_energy": "Sr 44%, O 38%, Ag 18%"}, {"frequency_cm-1": 188, "symmetry": "Eu (⊥ c)", "relative_intensity": 46, "raman_active": false, "kinetic_energy": "Sr 77%"}, {"frequency_cm-1": 231, "symmetry": "Eg", "relative_intensity": null, "raman_active": true, "kinetic_energy": "O 63%, Sr 36%", "motion": "turns AgO₄ groups"}, {"frequency_cm-1": 234, "symmetry": "B2u", "relative_intensity": null, "raman_active": false, "kinetic_energy": "O 100%", "motion": "bends AgO₄ groups"}, {"frequency_cm-1": 235, "symmetry": "A2g", "relative_intensity": null, "raman_active": false, "kinetic_energy": "O 88%", "motion": "turns AgO₄ groups"}, {"frequency_cm-1": 275, "symmetry": "A2u (∥ c)", "relative_intensity": 54, "raman_active": false, "kinetic_energy": "O 81%", "motion": "bends AgO₄ groups"}, {"frequency_cm-1": 285, "symmetry": "B1u", "relative_intensity": null, "raman_active": false, "kinetic_energy": "O 94%", "motion": "turns AgO₄ groups"}, {"frequency_cm-1": 328, "symmetry": "Eg", "relative_intensity": null, "raman_active": true, "kinetic_energy": "O 96%", "motion": "bends AgO₄ groups"}, {"frequency_cm-1": 342, "symmetry": "Eu (⊥ c)", "relative_intensity": 33, "raman_active": false, "kinetic_energy": "O 90%", "motion": "bends AgO₄ groups"}, {"frequency_cm-1": 345, "symmetry": "A1u", "relative_intensity": null, "raman_active": false, "kinetic_energy": "O 100%", "motion": "bends AgO₄ groups"}, {"frequency_cm-1": 354, "symmetry": "B1g", "relative_intensity": null, "raman_active": true, "kinetic_energy": "O 95%", "motion": "bends AgO₄ groups"}, {"frequency_cm-1": 355, "symmetry": "A1g", "relative_intensity": null, "raman_active": true, "kinetic_energy": "O 100%", "motion": "bends AgO₄ groups"}, {"frequency_cm-1": 358, "symmetry": "Eu (⊥ c)", "relative_intensity": 1, "raman_active": false, "kinetic_energy": "O 98%", "motion": "turns AgO₄ groups"}, {"frequency_cm-1": 453, "symmetry": "B2g", "relative_intensity": null, "raman_active": true, "kinetic_energy": "O 99%", "motion": "bends AgO₄ groups"}, {"frequency_cm-1": 455, "symmetry": "B1g", "relative_intensity": null, "raman_active": true, "kinetic_energy": "O 100%", "motion": "stretches Ag–O antisymmetrically"}, {"frequency_cm-1": 497, "symmetry": "B2u", "relative_intensity": null, "raman_active": false, "kinetic_energy": "O 100%", "motion": "stretches Ag–O symmetrically"}, {"frequency_cm-1": 499, "symmetry": "A2u (∥ c)", "relative_intensity": 0, "raman_active": false, "kinetic_energy": "O 100%", "motion": "stretches Ag–O antisymmetrically"}, {"frequency_cm-1": 514, "symmetry": "Eg", "relative_intensity": null, "raman_active": true, "kinetic_energy": "O 79%, Ag 21%", "motion": "stretches Ag–O antisymmetrically"}, {"frequency_cm-1": 527, "symmetry": "Eu (⊥ c)", "relative_intensity": 100, "raman_active": false, "kinetic_energy": "O 78%, Ag 21%", "motion": "stretches Ag–O antisymmetrically"}, {"frequency_cm-1": 556, "symmetry": "A1g", "relative_intensity": null, "raman_active": true, "kinetic_energy": "O 100%", "motion": "stretches Ag–O symmetrically"}]}, "ground_state": {"method": "r²SCAN", "program": "dft", "energy_above_hull_meV_per_atom": 0, "magnetic_order": "none"}, "notes_on_the_results": {"notes": ["By symmetry, the optical modes are 3A1g + 4B1g + 2B2g + 5Eg, seen in Raman spectra alone; 4A2u + 6Eu, seen in infrared spectra alone; and A1u + 2A2g + 2B1u + 2B2u, seen in neither.", "The Born charges, as means over directions and each element's atoms, are 1.37 for Ag, 2.63 for Sr and −1.98 for O. A line's dipole needn't follow from the mean Born charges, since their principal values run from 0.32 to 1.89 for Ag, from 1.30 to 3.59 for Sr and from −2.62 to −1.61 for O."]}, "run_times": {"this_property": ["r²SCAN DFPT Γ-point phonons, permittivity and Born charges with their ground state (15 atoms, 96 k-points, further k-points of its own for the field's response): 81 s on 16 vCPUs (Intel Xeon)."]}}